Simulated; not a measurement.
{"formula": "Sr3NiScO6", "space_group": "C2/c", "property": "band gap", "method": {"name": "HSE06, without phonons or spin–orbit coupling", "program": "dft", "known_error": "In our tests on 44 magnetic insulators of 3d metals, HSE06 missed the measured gap, mostly an edge of absorption, by 0.7 eV on average, and was usually too wide."}, "notes": ["The least direct gap is taken within one spin.", "HSE06's band edges were sought on its k-mesh, at points where the ground state's bands lie at or near their edges, and where its own levels pointed to a narrower gap. So a place that symmetry doesn't fix is usually taken from those bands, and is only rough.", "Coordinates of k are in the reciprocal axes of the conventional cell.", "The remaining notes are on the crystal's structure and ground state.", "r²SCAN+U can choose the wrong magnetic order, or give one to a crystal that really has none.", "With a U, an order of the d orbitals can distort a crystal far more than it really does."], "values": {"band_gap_eV": 2.24, "gap_type": "indirect", "valence_top_at": "near k = (0.77, 0, −0.53)", "conduction_bottom_at": "Γ", "least_direct_gap_eV": 2.37, "least_direct_gap_at": "near k = (0.17, 0, −0.49)", "sizes_of_the_largest_moments_within_atomic_spheres_μB": {"Ni": 0.88}}, "structure": {"cell": {"a": 8.934, "b": 9.641, "c": 6.787, "beta": 93.99}, "sites": [["Sr", "4e", 0, 0.1191, 0.25], ["Sr", "8f", 0.1866, 0.4333, 0.3795], ["Ni", "4c", 0.25, 0.25, 0], ["Sc", "4e", 0, 0.7458, 0.25], ["O", "8f", 0.0664, 0.3449, 0.0383], ["O", "8f", 0.1221, 0.0943, 0.9078], ["O", "8f", 0.2169, 0.3211, 0.7037]], "relaxed_in": "r²SCAN+U (U = 2.4 eV on Ni)", "starting_structure": "a calculated one from the Materials Project"}, "ground_state": {"method": "r²SCAN+U", "program": "dft", "energy_above_hull_meV_per_atom": 0, "band_gap_eV": 0.8, "magnetic_order": "ferromagnetic"}, "notes_on_the_results": {"notes": ["Both edges belong to the majority spin.", "The remaining notes are on the crystal's structure and ground state.", "The crystal's relaxation began in space group R-3c with 22 atoms in the primitive cell, and didn't keep that symmetry."]}, "run_times": {"this_property": ["HSE06 single point with band energies (22 atoms, 30 k-points, bands at 2 k-points, spin-polarised): 4.0 min on 16 vCPUs (AMD EPYC)."]}}